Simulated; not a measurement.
{"formula": "ZrTiSbAs", "space_group": "P6_3mc", "property": "electric field gradients and quadrupole couplings", "method": {"name": "r²SCAN", "program": "dft", "known_error": "In our tests on 74 crystals, 83 quadrupole couplings of various elements lay typically 10% from the measured ones, and within 25% four times in five, though small ones can be far off."}, "notes": ["The gradients are for atoms at rest. Vzz is the tensor's principal value of largest size. A coupling is the size of eQVzz/h, for the isotope's tabulated quadrupole moment Q (Stone, IAEA, INDC(NDS)-0833, 2021).", "Spin–orbit coupling is left out, which can move the gradients at and beside Sb. In our tests it moved some heavy elements' by next to nothing, and Bi's in Bi₂Se₃ by over half."], "caution": "Some of these results are doubtful; see the notes after them.", "values": {"sites": {"Zr": {"Vzz_1e21_V_per_m2": -1.73, "asymmetry": 0.0, "isotope": "91Zr", "quadrupole_coupling_size_MHz": 7.36, "highest_NQR_line_MHz": 2.21}, "Ti": {"Vzz_1e21_V_per_m2": -1.47, "asymmetry": 0.0, "isotope": "49Ti", "quadrupole_coupling_size_MHz": 8.75, "highest_NQR_line_MHz": 1.88}, "Sb": {"Vzz_1e21_V_per_m2": -4.85, "asymmetry": 0.0, "isotope": "121Sb", "quadrupole_coupling_size_MHz": 63.6, "highest_NQR_line_MHz": 19.1}, "As": {"Vzz_1e21_V_per_m2": 2.26, "asymmetry": 0.0, "Vzz_axis": "along c", "isotope": "75As", "quadrupole_coupling_size_MHz": 17.0, "highest_NQR_line_MHz": 8.51}}}, "structure": {"cell": {"a": 3.844, "c": 12.972}, "sites": [["Zr", "2b", "1/3", "2/3", 0], ["Ti", "2b", "1/3", "2/3", 0.286], ["Sb", "2b", "1/3", "2/3", 0.6501], ["As", "2a", 0, 0, 0.3837]], "relaxed_in": "r²SCAN", "starting_structure": "a calculated one from the Open Quantum Materials Database"}, "ground_state": {"method": "r²SCAN", "program": "dft", "energy_above_hull_meV_per_atom": 5, "magnetic_order": "none"}, "notes_on_the_results": {"notes": ["By Löwdin's projections, As's p orbital along the axis of Vzz holds 1.30 electrons, and the two across it 1.31 each on average. These counts move charge from anions to cations, so they compare only between sites with like neighbours, and to about 0.03 electron. In our tests an imbalance of under 0.2 electron followed the gradient poorly.", "At Zr, Ti and Sb, a coarser mesh of k-points may change the gradient by up to a quarter, or by 0.04 × 10²¹ V/m² where it is small."]}, "run_times": {"this_property": ["r²SCAN single point with electric field gradients (8 atoms, 3,087 k-points): 15 s on 16 vCPUs (AMD EPYC).", "r²SCAN single point with electric field gradients (8 atoms, 1,445 k-points): 37 s on 4 vCPUs (Intel Xeon).", "r²SCAN single point (8 atoms, 676 k-points): 26 s on 4 vCPUs (AMD EPYC).", "Together these used 8.2 vCPU-minutes."]}}